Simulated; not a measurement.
{"formula": "HfFe2Al10", "space_group": "Cmcm", "property": "Mössbauer parameters", "of": {"nucleus": "57Fe"}, "method": {"name": "r²SCAN", "program": "dft", "known_error": "In our tests its isomer shifts missed 37 measured ones by 0.07 mm/s on average, and its splittings were typically a quarter off, but far more in FeSi, FeP and FeSe and where d orbitals are nearly degenerate."}, "notes": ["The parameters are for atoms at rest. Velocities are for the γ ray of 14.41 keV. The splitting has the sign of eQVzz, for the excited level's tabulated quadrupole moment Q of +160 mb (Stone, IAEA, INDC(NDS)-0833, 2021).", "The isomer shift is against α-iron, at room temperature, from the density at the nucleus by a straight line that is fitted to the measured shifts of 37 sites.", "Spin–orbit coupling is left out, which can move the gradients at and beside Hf. In our tests it moved some heavy elements' by next to nothing, and Bi's in Bi₂Se₃ by over half.", "The remaining notes are on the crystal's structure and ground state.", "r²SCAN puts the magnetic metals Cr, Fe and Co too low in energy beside many of their compounds, so one that has been made can seem unstable, most of all where that element is among its competing phases."], "structure": {"cell": {"a": 8.74, "b": 9.948, "c": 8.79}, "sites": [["Hf", "4c", 0, 0.1318, 0.25], ["Fe", "8d", 0.25, 0.25, 0], ["Al", "8e", 0.2262, 0, 0], ["Al", "8f", 0, 0.1488, 0.5956], ["Al", "8f", 0, 0.3715, 0.0459], ["Al", "8g", 0.1526, 0.6304, 0.25], ["Al", "8g", 0.2225, 0.3606, 0.25]], "relaxed_in": "r²SCAN", "starting_structure": "a calculated one from the Alexandria database"}, "values": {"sites": {"Fe": {"isomer_shift_mm_per_s": 0.23, "quadrupole_splitting_mm_per_s": 0.34, "Vzz_1e21_V_per_m2": 2.0, "asymmetry": 0.25, "Vzz_axis": "at 63° to its shortest bond (to Al)"}}}, "ground_state": {"method": "r²SCAN", "program": "dft", "energy_above_hull_meV_per_atom": 38, "magnetic_order": "none"}, "notes_on_the_results": {"notes": ["By Löwdin's projections, Fe's d orbitals hold 7.21 electrons, and dxy + dx²−y² − (dxz + dyz)/2 − dz² is +0.06, with z along the axis of Vzz. These counts move charge from anions to cations, so they compare only between sites with like neighbours, and to about 0.03 electron. A positive imbalance makes Vzz more positive, but uneven p orbitals, which aren't counted, often outweigh it."]}, "run_times": {"this_property": ["r²SCAN single point with electric field gradients, 2 runs (26 atoms): 14 s (150 k-points) and 26 s (300 k-points) on 16 vCPUs (Intel Xeon).", "r²SCAN single point (26 atoms, 256 k-points): 41 s on 16 vCPUs (Intel Xeon).", "Together these used 22 vCPU-minutes."]}}